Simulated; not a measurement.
{"formula": "Y2ScMg", "space_group": "Cmmm", "property": "orbital make-up of the electronic states", "method": {"name": "r²SCAN, with Löwdin's projections of the states", "program": "our DFT code", "known_error": "In our tests on 61 crystals, our DFT code and VASP agreed within 0.05 eV on a centre and 1 point on a share nine times in ten, but another choice of orbitals often changes a share by 10 to 60% of itself, and typically moves a centre by 0.1 eV, or by 0.3 for an early metal's d and 0.7 for a metal's p."}, "notes": ["Our DFT code projects the states on free atoms' orbitals, made orthogonal by Löwdin's method, and our own script averages over energy, so counts and shares are approximate."], "caution": "The crystal's structure or ground state is in some doubt; see the notes after the results.", "structure": {"cell": {"a": 7.479, "b": 8.109, "c": 3.768}, "sites": [["Y", "4e", 0.25, 0.25, 0], ["Sc", "2c", 0.5, 0, 0.5], ["Mg", "2d", 0, 0, 0.5]], "relaxed_in": "r²SCAN", "starting_structure": "a calculated one from the Alexandria database"}, "values": {"filled_shells": null, "shares_at_the_fermi_level_percent": null}, "ground_state": {"method": "r²SCAN", "program": "our DFT code", "energy_above_hull_meV_per_atom": 84, "magnetic_order": "antiferromagnetic"}, "notes_on_the_results": {"notes": ["A run for this analysis departs from the ground state's: a moment differs by 0.26 μB. So one of the two isn't converged, or they are in different states. For that reason its figures, which follow, don't count as the crystal's values. Filled states per atom, of the shells that this analysis covers, with their centre, and in brackets their mean energies around the 10% and the 90% mark: Y 4d, 2.4 electrons at −1.06 eV (−2.49 to −0.17); Sc 3d, 1.7 electrons at −0.90 eV (−2.08 to −0.12). Energies are from the Fermi level, and states are counted down to −17 eV. A shell may have gaps between its marks, and a little weight in a distant band can pull either one far out. The d shells of Y and Sc are wide enough to take in part of their neighbours' states, so their counts can be too high.", "A run for this analysis departs from the ground state's: a moment differs by 0.26 μB. So one of the two isn't converged, or they are in different states. For that reason its figures, which follow, don't count as the crystal's values. States at the Fermi level, per eV and per atom of each element: Y 4d 1.115 and Sc 3d 1.101. So the states there are 52% Y 4d, 26% Sc 3d and 22% in other orbitals. The d shells of Y and Sc are wide enough to take in part of their neighbours' states, so their shares can be too high. All the states, of both spins, per eV and atom: 1.065 at the Fermi level. Below it they average 1.279 over 0.3 eV and 0.991 over 1.5 eV, and above it 1.776 and 1.261. Within 1.5 eV of the Fermi level, and averaged over about 0.1 eV, that density is highest (2.19) at +0.40 eV, and stays above half of that from +0.03 to +0.78 eV. It is lowest (0.52) at +1.20 eV.", "The remaining notes are on the crystal's structure and ground state.", "Only some starts reach its moments, and DFT often gives such a metal moments that the real one lacks, so this one's may not be real.", "In its magnetic order, a distortion strains the crystal by up to 0.2%, which is averaged out in the structure that is given."]}, "run_times": {"this_property": ["Our DFT code, r²SCAN single point with density of states, 4 runs (8 atoms, 1,224-point k-mesh for the density of states, spin-polarised): from 2.0 min (280 k-points) to 4.6 min (700 k-points) on 16 vCPUs (Intel Xeon), summing to 13 min."]}}